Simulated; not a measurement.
{"formula": "SrMgF4", "space_group": "Cmc2_1", "property": "point defect", "of": {"defect": "F vacancy", "site": ["F", "4a", 0, 0.4659, 0.3888]}, "method": {"name": "HSE06 supercell at one k-point, with the atoms held where r²SCAN left them after a search in PBEsol, and corrected for its size", "program": "VASP 6.6.1, with our DFT code for the band gap and the permittivities, and pydefect 0.10.1 for the correction", "known_error": "Seven anion vacancies' levels were 0.5 eV from measured ones on average."}, "notes": ["Only the nearest neighbours are listed, so longer bonds may be left out.", "The remaining notes are on the crystal's structure and ground state.", "The gap of a halide in r²SCAN is typically 25 to 35% too narrow, by our tests."], "caution": "Some of these results are doubtful; see the notes after them.", "values": {"host_band_gap_eV": 9.12, "stable_charges": [1, 0, -1], "transition_levels": [{"charges": "+1/0", "above_valence_band_eV": 7.74, "below_conduction_band_eV": 1.38}, {"charges": "0/-1", "above_valence_band_eV": 7.89, "below_conduction_band_eV": 1.24}]}, "structure": {"cell": {"a": 3.942, "b": 14.403, "c": 5.61}, "sites": [["Sr", "4a", 0, 0.1578, 0], ["Mg", "4a", 0, 0.4156, 0.0532], ["F", "4a", 0, 0.0844, 0.5743], ["F", "4a", 0, 0.2984, 0.2457], ["F", "4a", 0, 0.3384, 0.7684], ["F", "4a", 0, 0.4659, 0.3888]], "relaxed_in": "r²SCAN", "starting_structure": "a measured one from the Crystallography Open Database"}, "ground_state": {"method": "r²SCAN", "program": "our DFT code", "energy_above_hull_meV_per_atom": 18, "magnetic_order": "none"}, "notes_on_the_results": {"notes": ["Charges from +1 to −1 were calculated, in a supercell of 72 atoms whose images lie 10.9 Å apart. There, at one mean-value k-point, away from Γ, VASP relaxed ten defect structures with PBEsol, and then, with r²SCAN, the best at each charge that the defect held. A relaxation stops, often at its first step in the second functional, once it is predicted to gain under 4 meV more in the first or 8 meV in the second, and that gain is counted. One that runs out of steps may have up to 50 meV left. The size correction (after Kumagai and Oba) uses a static permittivity of 6.8 to 16.4 by axis. Of three sites it is on the one that is lowest at a charge of +1, by 0.24 and 0.41 eV in PBEsol. Its other charges were started only there, and on another site its levels may differ. Of the four sites that F has, only three were calculated.", "VASP then ran HSE06 on three of the defect's structures and on the perfect cell, with the atoms held. Those are the states that were stable in r²SCAN or might become so, and the hybrid hasn't tested any other charge. The valence-band top is the perfect cell's highest level, moved by r²SCAN's step from its k-point to the true top, and the gap of 9.1 eV is HSE06's by our DFT code.", "As the Fermi level rises through the gap, the defect's charge goes from +1 to 0, then −1. (+1/0) lies 7.74 eV above the valence-band top and 1.38 eV below the conduction-band bottom. (0/−1) lies 7.89 eV above the valence-band top and 1.24 eV below the conduction-band bottom.", "Counting from the valence-band top, the study from r²SCAN's energies, in the same gap, has (+1/0) at 7.68 eV; (0/−1) at 7.94 eV.", "At a charge of +1, one F atom nearby moves 1.3 Å, to lie between two empty sites, and then has 2 Mg at 2.08 to 2.26 Å, 2 Sr at 2.49 Å and 1 F at 2.50 Å, while one other F atom moves 0.8 Å towards the site. At a charge of 0, with one unpaired electron and 34% of the atoms' spin on two Mg, its 2 nearest Mg (at first 1.94 to 2.02 Å away) move by under 0.05 Å on average. At a charge of −1, its 2 nearest Mg (at first 1.94 to 2.02 Å away) move about 0.2 Å inwards.", "The charge 0 is stable by only 0.07 eV, which is within this method's error, so it may not be stable at all. HSE06 often makes so wide a gap too narrow, by a few tenths of an eV or, in the widest, by over 2 eV, so levels may lie further from one edge or both than is given, and one just inside the true gap may be missed.", "Another form of this crystal is 2 meV per atom lower, so this one may be unstable to a distortion that this supercell can't hold."]}, "run_times": {"this_property": ["Our DFT code, r²SCAN single point (12 atoms, 60 k-points): 10 s on 4 vCPUs (AMD EPYC).", "Our DFT code, HSE06 single point with band energies (12 atoms, 36 k-points, bands at 3 k-points): 34 s on 16 vCPUs (AMD EPYC).", "Our DFT code, r²SCAN single point with band energies (12 atoms, 144 k-points, bands at 4 k-points): 12 s on 4 vCPUs (AMD EPYC).", "Our DFT code, r²SCAN DFPT Γ-point phonons, permittivity and Born charges with their ground state (12 atoms, 60 k-points, further k-points of its own for the field's response): 22 s on 16 vCPUs (AMD EPYC).", "pydefect, finite-size charge corrections, 11 runs: 2 to 3 s each on 4 vCPUs, summing to 25 s.", "Its runs, timed or not, include those on the perfect crystal, and the semilocal search for the defect's structures."]}}